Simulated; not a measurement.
{"formula": "Ta2FeRu5B2", "space_group": "P4/mbm", "property": "magnetocrystalline anisotropy and orbital moments", "method": {"name": "r²SCAN with spin–orbit coupling, in the projected form, by second variation, summed by tetrahedra, without the spins' canting", "program": "dft", "known_error": "On 20 ferromagnetic metals in our tests, given their measured structures and orders, it had the measured easy direction for 16 and the anisotropy constant within a factor of two for 10, but another order can reverse its sign. r²SCAN has no unique form for spins that can tilt. On 60 random magnets with small cells, in the DFT code but with smearing, older PAW data and coarser k-meshes, the spin–orbit part in its multicollinear form, which we trust less, differed from the projected form's by a median of 21%, and had the other sign for 6."}, "notes": ["With so heavy an element, second variation can be a third off a self-consistent result.", "The anisotropy is for 0 K, and includes the dipolar energy. We haven't tested the orbital moments against measurements.", "An element's sites are numbered as they come in the structure.", "The remaining notes are on the crystal's structure and ground state.", "r²SCAN can give a metal moments that are too large, or that the real one lacks, and can choose the wrong order."], "values": {"anisotropy_constant_MJ_per_m3": -0.89, "anisotropy_energy_meV_per_magnetic_atom": -0.71, "easy_plane_at_right_angles_to": "c", "direction_is_clear_of_the_k_point_error": true, "orbital_moments_μB": {"spins along c": {"Fe": 0.054, "Ru2": 0.002}, "spins along a": {"Fe": 0.058, "Ru2": 0.008}}}, "structure": {"cell": {"a": 9.202, "c": 2.99}, "sites": [["Ta", "4g", 0.1767, 0.6767, 0], ["Fe", "2a", 0, 0, 0], ["Ru", "2c", 0, 0.5, 0.5], ["Ru", "8j", 0.0716, 0.2139, 0.5], ["B", "4g", 0.375, 0.875, 0]], "relaxed_in": "r²SCAN", "starting_structure": "a calculated one from the Alexandria database"}, "ground_state": {"method": "r²SCAN", "program": "dft", "energy_above_hull_meV_per_atom": 0, "magnetic_order": "antiferromagnetic"}, "notes_on_the_results": {"notes": ["In the calculated order, spins are parallel out to 5.98 Å, and opposed in all of the Fe–Fe pairs at 6.51 Å and in all at 7.16 Å. The real crystal's pattern can be another.", "Spin–orbit coupling is added to the collinear state by second variation. In r²SCAN the spin moments within atomic spheres are Fe ±3.22, Ru2 ±0.18 μB.", "The spins lie in the plane at right angles to c. Along c they cost 0.71 meV per magnetic atom more, so K = −0.89 MJ/m³, to within about 0.05 from the k-points and how they are summed.", "In meV per magnetic atom, the energy along a less that along c is made of −0.77 from spin–orbit coupling in second variation with smearing, −0.02 from removing the smearing and +0.08 from the dipolar fields between the atoms (without a sample's shape). Half the change in each element's spin–orbit energy is Ta −0.64, Fe −0.27, Ru +0.19, B +0.00. That splits what two elements cause together equally between them, and would add up to the first part if second order were exact.", "Orbital moments are means over a site's atoms, projected on orthogonalised (Löwdin) atomic orbitals, in second variation, and positive where parallel to the atom's spin.", "The dipolar part is summed over the spin density of the run without spin–orbit coupling. It leaves out each atom's field on itself, taking an atom to be all the points that lie nearest to it.", "In its projected form, r²SCAN sees the spin density only along the direction that is being tested, so a tilt of the spins away from that direction has no exchange field. Symmetry lets the spins cant when they lie along some of these directions. The projected form leaves out the energy of that canting, which can exceed the whole anisotropy, and reverse its sign.", "The finest k-mesh has 4,374 points. The directions' energies are summed on it by tetrahedra, which have no smearing but converge more slowly with the k-mesh. The density, the spin and orbital moments and the elements' shares have a Gaussian smearing of 0.1 eV. The PAW data and the cutoff, of 561 eV, are the defaults of the DFT code."]}, "run_times": {"this_property": ["r²SCAN single point (20 atoms, 162 k-points, spin-polarised): 43 s on 8 vCPUs (Intel Xeon).", "NumPy and SciPy, dipolar sum over the spin density: 15 s on 8 vCPUs (Intel Xeon).", "r²SCAN single point with force-theorem magnetic anisotropy, continued from the converged state, 2 runs (20 atoms, 162 k-points, spin-polarised): 14 min (1,296-point k-mesh for the non-self-consistent bands) and 83 min (4,374-point k-mesh for the non-self-consistent bands) on 8 vCPUs (Intel Xeon).", "Together these used 13 vCPU-hours."]}}